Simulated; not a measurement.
{"material": "amorphous Si₆₁B₂₆Ba₇Ti₆ oxide", "family": "silicate glasses and oxynitrides", "design": {"base": "Si", "second": "B", "second_percent": 26, "third": "Ba", "third_percent": 7, "fourth": "Ti", "fourth_percent": 6, "nitrogen": 0}, "nominal_atomic_percent": {"B": 9.29, "Ba": 2.5, "O": 64.29, "Si": 21.79, "Ti": 2.14}, "method": "One cell of this glass, which learned potentials quenched from the melt and DFT then relaxed. One cell's values scatter about the glass's. Springs kept the hot anions from pairing. So fast a quench leaves more disorder than a real glass has, and the composition may really crystallise or unmix. VASP then calculated the cells in r²SCAN+rVV10 at one k-point, without spin. A cell counts as relaxed if no force is over 0.15 eV/Å. A learned potential proposes how the ions follow a strain or a field, and directions in which it slides are pinned. That can leave one cell's modulus a fifth too high. The moduli are Voigt's averages, an upper bound. Neighbours are counted within 1.32 times the cation's usual distance to its three nearest anions, and their means are over the cations. The mean bond length averages each kind of bond's median. The formation energy is from the elements' crystals and molecules, whose runs had their own cutoff and k-meshes, with no correction. The electrons' responses are plain r²SCAN's. The spectrum is of independent electrons on a finer mesh, with the empty bands raised by HSE06's shift. Tauc's line is fitted where α is 30,000 to 100,000 per cm, and no gap is given where it ends well below the cells' lowest transitions. The index is at 633 nm, from ε∞ in a finite field, with that spectrum's dispersion.", "check_against_measurements": {"summary": "Against measurements on dense films and bulk glasses of oxides and oxynitrides, this method's mean error, and its root-mean-square error in a change, were: density 1% low and 5% (45 cases); Young's modulus 18% low and 21% (29 cases); index 1% high and 3% (34 cases); dielectric constant κ 3% low and 37% (76 cases); Tauc gap 13% low and 23% (31 cases, and 1 with no value). Over amorphous materials of all sorts, they were 1% high and 2% for 50 bond lengths, and 1% high and 13% for 53 coordination numbers. No formation energy or thermal conductivity was compared.", "properties": {"density": {"bar": "met", "least_change_taken_as_resolved": "12%"}, "Young's modulus": {"bar": "missed, with an error in a change of 21% (23% among films), against a bar of 11% and 64% for predicting no change", "least_change_taken_as_resolved": "26%"}, "refractive index": {"bar": "missed, with an error in a change of 4.1% among films, against a bar of 3.5% and 19% for predicting no change", "least_change_taken_as_resolved": "7%"}, "dielectric constant κ": {"bar": "missed, with an error in a change of 37% (45% among films), against a bar of 15% and 90% for predicting no change", "least_change_taken_as_resolved": "57%"}, "Tauc gap": {"bar": "missed, with an error in a change of 23%, against a bar of 9% and 39% for predicting no change", "least_change_taken_as_resolved": "26%"}, "mean bond length": {"bar": "missed, with an error in a change of 2.7% among films, against a bar of 2% and 22% for predicting no change", "least_change_taken_as_resolved": "4%"}, "mean coordination number": {"bar": "missed, with an error in a change of 13% (15% among films), against a bar of 10% and 69% for predicting no change", "least_change_taken_as_resolved": "17%"}}}, "atoms_in_the_cell": {"B": 10, "Ba": 2, "O": 65, "Si": 22, "Ti": 2}, "density_g_per_cm3": 2.485, "youngs_modulus_gpa": 50.843, "mean_coordination": 4.028, "mean_bond_length_angstrom": 1.727, "formation_energy_ev_per_atom": -2.893, "static_dielectric_constant": 4.988, "refractive_index": 1.54, "bulk_modulus_gpa": 28.955, "shear_modulus_gpa": 21.056, "electronic_dielectric_constant": 2.335, "hse06_gap_between_levels_at_gamma_ev": 4.277, "failures": [], "structure_from_the_learned_potential": {"cubic_cell_side_angstrom": 11.216, "positions_angstrom": {"B": [[2.441, 2.342, 7.483], [6.784, 5.38, 2.534], [10.989, 6.543, 8.069], [9.978, 0.845, 4.221], [4.239, 8.526, 6.425], [3.24, 6.193, 4.036], [5.559, 3.725, 6.152], [10.685, 4.528, 9.465], [2.713, 3.339, 9.754], [6.529, 10.312, 0.864]], "Ba": [[7.173, 11.082, 5.564], [7.481, 8.484, 9.348]], "O": [[6.784, 3.137, 6.18], [3.957, 9.128, 2.654], [5.026, 7.529, 6.872], [3.791, 10.906, 9.514], [10.059, 7.239, 7.377], [3.3, 6.103, 8.2], [9.606, 3.899, 2.583], [2.855, 9.843, 0.438], [4.599, 9.136, 5.19], [10.116, 10.735, 10.918], [3.072, 5.039, 4.75], [10.251, 3.243, 9.463], [9.296, 6.956, 4.144], [2.206, 6.78, 3.414], [10.095, 9.363, 8.795], [0.913, 7.166, 8.52], [1.225, 10.305, 9.642], [6.701, 8.934, 0.842], [8.53, 1.348, 9.932], [2.24, 6.168, 10.628], [5.381, 1.689, 8.992], [4.476, 6.818, 3.993], [3.137, 0.448, 2.253], [5.911, 6.221, 8.889], [5.241, 4.902, 6.768], [5.793, 4.584, 1.954], [7.483, 5.015, 3.605], [9.199, 4.155, 5.623], [0.075, 5.252, 4.021], [7.409, 2.534, 1.833], [8.801, 2.285, 7.464], [3.163, 9.126, 6.941], [5.253, 2.51, 0.339], [8.352, 9.219, 6.914], [7.928, 4.823, 7.831], [7.593, 11.094, 0.574], [8.178, 6.241, 10.049], [1.333, 5.089, 1.669], [3.167, 1.133, 7.345], [11.087, 5.069, 10.654], [11.205, 0.533, 3.774], [1.669, 10.741, 5.286], [10.771, 5.207, 8.291], [3.051, 8.359, 9.541], [9.735, 0.082, 5.356], [8.948, 1.587, 3.713], [2.031, 3.577, 10.891], [5.165, 10.91, 7.201], [6.66, 3.89, 9.861], [4.012, 3.746, 9.592], [4.25, 0.422, 4.603], [11.113, 7.23, 2.257], [8.828, 8.648, 2.28], [9.631, 1.583, 1.168], [5.076, 2.162, 2.882], [2.073, 2.676, 8.742], [2.681, 2.509, 3.895], [2.15, 3.131, 6.428], [11.095, 9.505, 6.381], [4.579, 3.038, 5.525], [10.69, 0.761, 8.628], [6.424, 8.617, 3.434], [5.299, 10.823, 1.101], [10.866, 9.219, 3.897], [7.003, 6.578, 1.865]], "Si": [[0.834, 6.051, 2.871], [2.346, 6.942, 9.219], [9.581, 1.937, 8.834], [1.342, 4.992, 0.087], [3.761, 1.399, 3.4], [5.882, 2.982, 1.764], [7.255, 5.278, 9.238], [8.94, 2.488, 2.33], [10.872, 10.595, 9.482], [9.883, 8.87, 7.207], [4.851, 8.375, 3.749], [5.369, 2.963, 10.022], [11.214, 10.417, 4.97], [4.461, 0.544, 8.331], [4.828, 6.139, 7.696], [7.319, 8.11, 2.138], [3.809, 10.353, 1.608], [2.699, 9.841, 10.056], [10.051, 8.032, 3.202], [3.067, 3.484, 5.119], [8.968, 0.599, 0.096], [8.225, 3.656, 6.778]], "Ti": [[3.292, 10.754, 5.924], [9.392, 5.075, 4.065]]}}, "structure_relaxed_by_dft": {"cubic_cell_side_angstrom": 11.26, "positions_angstrom": {"B": [[2.566, 2.294, 7.589], [6.842, 5.337, 2.416], [11.006, 6.554, 8.082], [10.306, 0.856, 4.244], [4.347, 8.59, 6.451], [3.073, 6.191, 4.112], [5.556, 3.781, 6.187], [10.531, 4.656, 9.59], [2.764, 3.315, 9.958], [6.468, 10.275, 0.844]], "Ba": [[7.508, 0.156, 5.783], [8.046, 8.449, 9.624]], "O": [[6.789, 3.184, 6.193], [3.906, 9.091, 2.699], [5.103, 7.551, 6.849], [3.944, 10.903, 9.489], [10.044, 7.364, 7.554], [3.469, 6.194, 8.37], [9.301, 3.897, 2.5], [3.015, 9.851, 0.408], [4.654, 9.164, 5.178], [10.075, 10.857, 10.892], [2.898, 5.004, 4.768], [10.05, 3.376, 9.627], [9.244, 6.992, 4.102], [2.027, 6.805, 3.521], [10.557, 9.51, 8.795], [0.996, 7.048, 8.322], [1.343, 10.743, 9.866], [6.604, 8.89, 0.816], [8.448, 1.354, 9.868], [2.141, 6.257, 10.62], [5.35, 1.78, 8.922], [4.317, 6.803, 4.075], [3.029, 0.357, 2.311], [6.098, 6.36, 8.913], [5.234, 4.901, 6.903], [6.052, 4.432, 1.732], [7.348, 5.138, 3.641], [9.179, 4.19, 5.561], [11.151, 5.195, 3.872], [7.187, 2.158, 2.511], [8.843, 2.368, 7.458], [3.329, 9.254, 6.999], [5.76, 2.256, 0.275], [8.603, 9.514, 7.113], [7.97, 4.914, 7.783], [7.513, 10.985, 0.345], [8.383, 6.086, 10.107], [1.332, 5.186, 1.634], [3.209, 1.058, 7.314], [11.0, 5.22, 10.748], [0.138, 0.392, 3.627], [1.822, 10.659, 5.184], [10.697, 5.249, 8.373], [2.814, 8.503, 9.511], [10.171, 0.193, 5.474], [9.242, 1.606, 3.832], [1.82, 3.652, 10.855], [5.307, 11.037, 7.131], [6.676, 3.92, 9.763], [4.064, 3.694, 10.12], [4.359, 0.479, 4.528], [11.054, 7.259, 2.204], [8.763, 8.648, 2.199], [9.304, 1.576, 1.157], [4.612, 2.41, 2.633], [2.375, 2.546, 8.893], [2.534, 2.393, 4.107], [2.235, 3.169, 6.613], [0.029, 9.372, 6.262], [4.59, 3.136, 5.488], [10.744, 0.954, 8.718], [6.373, 8.424, 3.394], [5.332, 10.846, 1.307], [10.785, 9.255, 3.847], [7.082, 6.513, 1.702]], "Si": [[0.724, 6.077, 2.836], [2.338, 7.003, 9.205], [9.551, 2.054, 8.885], [1.244, 5.096, 0.049], [3.62, 1.405, 3.396], [5.904, 2.826, 1.795], [7.348, 5.299, 9.235], [8.802, 2.392, 2.469], [11.032, 10.841, 9.558], [10.111, 8.999, 7.267], [4.807, 8.319, 3.774], [5.486, 2.913, 10.093], [0.147, 10.371, 4.904], [4.541, 0.536, 8.29], [4.958, 6.225, 7.77], [7.264, 8.047, 2.08], [3.807, 10.35, 1.691], [2.748, 9.987, 10.096], [9.991, 8.063, 3.15], [3.018, 3.475, 5.208], [8.832, 0.591, 11.256], [8.235, 3.73, 6.755]], "Ti": [[3.433, 10.804, 5.853], [9.263, 5.103, 3.994]]}}, "run_times": ["melt and quench on the learned potential PET-MAD-S 1.6 (with VASP's single points, to correct its pressure), 6 runs (98 to 103 atoms): 6,328 to 7,019 s each on 4 vCPUs (AMD EPYC).", "r²SCAN+rVV10 relaxation in VASP, 6 runs (98 to 103 atoms): 583 to 1,561 s each on 16 vCPUs (AMD EPYC, Intel Xeon).", "r²SCAN response to a field in VASP, 4 runs (98 to 103 atoms): 1,439 to 1,794 s each on 16 vCPUs (AMD EPYC).", "r²SCAN response to a field in VASP (again, by damped steps, as the Born charges had missed their sum rule), 3 runs (98 to 103 atoms): 1,542 to 2,650 s each on 16 vCPUs (AMD EPYC, Intel Xeon).", "r²SCAN+rVV10 force constants in VASP, 4 runs (98 to 103 atoms): 673 to 883 s each on 16 vCPUs (AMD EPYC).", "r²SCAN+rVV10 elastic constants in VASP, 6 runs (98 to 103 atoms): 600 to 1,398 s each on 16 vCPUs (AMD EPYC, Intel Xeon).", "HSE06 levels in VASP, 4 runs (98 to 103 atoms): 199 to 258 s each on 16 vCPUs (AMD EPYC, Intel Xeon).", "r²SCAN optical spectrum in VASP, 4 runs (98 to 103 atoms): 370 to 864 s each on 16 vCPUs (AMD EPYC, Intel Xeon)."]}